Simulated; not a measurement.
{"formula": "Ag2Cu(NO3)4", "space_group": "P-1", "property": "magnetic ground state among collinear orders", "method": {"name": "r²SCAN", "program": "dft", "known_error": "On insulators without a U in our tests, it told rightly whether a magnet has a net moment or is an antiferromagnet in 124 of 135, missed measured ordered moments by 0.4 μB on average, and gave an order to 9 of 22 that really have none. Its competing phases and elements may have used one too. Put on one zero, their energies agreed within 0.13 meV per atom in nine of ten, but about one magnetic run in fifty ended in another state."}, "notes": ["The moments are spins alone, and a site's is that within a sphere whose radius is about 0.4 of its atom's shortest bond.", "A label such as Cu1 counts that element's sites, in the structure's order."], "caution": "Some of these results are doubtful; see the notes after them.", "values": {"magnetic_order": "ferromagnetic", "kind_of_order_is_decided_in_this_method": false, "net_moment_μB_per_formula_unit": 1.0, "magnetisation_T": 0.049, "site_moments_μB": {"Cu1": 0.65, "Cu2": 0.65, "O3": 0.06, "O5": 0.06, "O9": 0.06, "O11": 0.06}, "list_of_orders": [{"order": "spins opposed in all of the Cu1–Cu2 pairs at 5.87 Å, none at 5.95 Å and none at 7.73 Å", "energy_meV_per_magnetic_atom": -0.2}, {"order": "spins opposed in all of the Cu1–Cu2 pairs at 5.87 Å, none at 5.95 Å and all at 7.73 Å", "energy_meV_per_magnetic_atom": -0.2}, {"order": "spins opposed in half of the Cu1–Cu2 pairs at 5.87 Å, half at 5.95 Å and half at 7.73 Å", "energy_meV_per_magnetic_atom": -0.1}, {"order": "spins opposed in all of the Cu1–Cu2 pairs at 5.87 Å, all at 5.95 Å and none at 7.73 Å", "energy_meV_per_magnetic_atom": 0.0}, {"order": "parallel spins", "energy_meV_per_magnetic_atom": 0}]}, "structure": {"cell": {"a": 7.549, "b": 8.035, "c": 8.623, "alpha": 66.06, "beta": 87.53, "gamma": 86.49}, "sites": [["Ag", "2i", 0.0552, 0.7965, 0.5321], ["Ag", "2i", 0.4263, 0.291, -0.0137], ["Cu", "1a", 0, 0, 0], ["Cu", "1h", 0.5, 0.5, 0.5], ["N", "2i", 0.0915, 0.3436, 0.778], ["N", "2i", 0.2253, 0.8489, 0.8369], ["N", "2i", 0.2946, 0.4026, 0.2978], ["N", "2i", 0.3975, 0.8664, 0.3085], ["O", "2i", 0.0344, 0.6789, 0.2959], ["O", "2i", 0.0967, 0.9168, 0.7406], ["O", "2i", 0.1393, 0.215, 0.9223], ["O", "2i", 0.1787, 0.4814, 0.7257], ["O", "2i", 0.2183, 0.8588, 0.9814], ["O", "2i", 0.2297, 0.4057, 0.1686], ["O", "2i", 0.2382, 0.311, 0.4436], ["O", "2i", 0.2933, 1.0008, 0.2657], ["O", "2i", 0.3582, 0.728, 0.448], ["O", "2i", 0.3559, 0.7733, 0.7987], ["O", "2i", 0.4294, 0.5005, 0.2831], ["O", "2i", 0.466, 0.1431, 0.7715]], "relaxed_in": "r²SCAN", "starting_structure": "a calculated one from the Materials Project"}, "ground_state": {"method": "r²SCAN", "program": "dft", "energy_above_hull_meV_per_atom": 0}, "notes_on_the_results": {"notes": ["By their coarse meshes of k-points, the list's energies can be several meV off.", "The lowest orders that were compared lie within 1 meV per magnetic atom of each other, so in this method the crystal would order only below about 10 K, if at all, unless other pairs of spins couple more strongly.", "The magnetic order is undecided, since the lowest states are too close to rank with confidence. One of them has opposed spins and no net moment, and the values are for another.", "No state is clearly lower than this one, of those found from ten collinear starts. The list's distances and energies, per Cu, are from rougher runs with fewer k-points, on the structure relaxed from parallel spins. With the full k-points, and relaxed only where that promised a gain, the best other state lies 0.2 meV per Cu lower. That is so slight that parallel spins are shown by convention. The gap depends on the order: in r²SCAN and on the same k-points, another state, with opposed spins and no net moment, has a gap that is 0.10 eV wider. The list leaves out further states, from 0.0 up.", "Without a U, the gap in r²SCAN of a compound with moments on an open d shell can be several times too narrow."]}}